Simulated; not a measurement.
{"formula": "EuHg2In", "space_group": "Fm-3m", "property": "Mössbauer parameters", "of": {"nucleus": "151Eu"}, "method": {"name": "r²SCAN", "program": "dft", "known_error": "In our tests its isomer shifts missed 26 measured ones by 1.3 mm/s on average, of a range of 14."}, "notes": ["The parameters are for atoms at rest. Velocities are for the γ ray of 21.54 keV. The coupling is eQVzz, for the ground level's tabulated quadrupole moment Q of +903 mb (Stone, IAEA, INDC(NDS)-0833, 2021).", "The isomer shift is against EuF₃, from the density at the nucleus by a straight line that is fitted to the measured shifts of 26 sites. It spreads the shifts of Eu(II) about half as widely again as they are measured. For Eu(III) it has held only in oxides and a fluoride. Beside Cl and Br, r²SCAN left that ion partly divalent, and its shift 4 mm/s too low. We haven't compared this nucleus's calculated couplings with measured ones.", "Spin–orbit coupling is left out, which can move the gradients at and beside Eu, Hg and In. In our tests it moved some heavy elements' by next to nothing, and Bi's in Bi₂Se₃ by over half.", "The gradients are those of the magnetic state, whose order, uneven filling of the orbitals or slight distortion can give a site a gradient or an asymmetry that the structure's symmetry forbids.", "In a metal, Eu that is really trivalent or of intermediate valence can come out too nearly divalent, with a shift that is several mm/s too low.", "The remaining notes are on the crystal's structure and ground state.", "r²SCAN puts Eu's filled 4f levels too high, which narrows the gap of a compound of divalent Eu or closes it, and its volume can be 5% too small.", "r²SCAN can choose the wrong magnetic order in a metal."], "caution": "Some of these results are doubtful; see the notes after them.", "structure": {"cell": {"a": 7.392}, "sites": [["Eu", "4a", 0, 0, 0], ["Hg", "8c", 0.25, 0.25, 0.25], ["In", "4b", 0.5, 0.5, 0.5]], "relaxed_in": "r²SCAN", "starting_structure": "a calculated one from the Materials Project"}, "values": {"sites": {"Eu": {"isomer_shift_mm_per_s": -9.9, "quadrupole_coupling_mm_per_s": 0.05}}}, "ground_state": {"method": "r²SCAN", "program": "dft", "energy_above_hull_meV_per_atom": 0, "magnetic_order": "antiferromagnetic"}, "notes_on_the_results": {"notes": ["At Eu, a coarser mesh of k-points changes the quadrupole coupling by 0.05 mm/s.", "So its gradient, in 10²¹ V/m², isn't given as a value: Vzz = +0.038 along ⟨111⟩ (towards a neighbouring Hg) and η = 0.", "No hyperfine field is given, since in our tests at Eu and Gd its contact part was 3 to 8 times the whole measured field.", "The structure's symmetry would allow no gradient at Eu, but the magnetic order, or a distortion too slight to be shown, breaks that symmetry."]}, "run_times": {"this_property": ["r²SCAN single point with electric field gradients, 2 runs (8 atoms, spin-polarised): 30 s (864 k-points) and 2.7 min (2,048 k-points) on 16 vCPUs (Intel Xeon)."]}}